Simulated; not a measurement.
{"formula": "MgHf2Pt2", "space_group": "P4/mbm", "property": "plasma frequency and Fermi velocity", "method": {"name": "r²SCAN", "program": "The DFT code and BoltzTraP2 26.3.1", "known_error": "In our tests on 28 metals, its plasma frequencies missed the measured ones by 13% in the median and were mostly too high, most of all in the magnets Fe and FeSn, at 1.7 and 2.6 times the measured."}, "notes": ["BoltzTraP2 interpolated the bands from 714 irreducible k-points. The sums over the Fermi surface are at 300 K, without spin–orbit coupling. The plasma frequency is Drude's, unscreened. All electrons are taken to have one mean free path λ, which isn't calculated. Correlations that make electrons heavier are left out."], "values": {"plasma_frequency_eV": 3.9, "rms_fermi_velocity_1e5_m_per_s": 4.14, "resistivity_times_mean_free_path_1e-16_ohm_m2": 14.4, "lowest_plasma_frequency_eV": 3.22, "highest_plasma_frequency_eV": 4.99, "resistivity_times_mean_free_path_along_best_axis_1e-16_ohm_m2": 9.25, "resistivity_times_mean_free_path_along_worst_axis_1e-16_ohm_m2": 19.9}, "structure": {"cell": {"a": 7.583, "c": 3.315}, "sites": [["Mg", "2a", 0, 0, 0], ["Hf", "4h", 0.1642, 0.6642, 0.5], ["Pt", "4g", 0.366, 0.866, 0]], "relaxed_in": "r²SCAN", "starting_structure": "a calculated one, made by putting other elements into a structure from the Materials Project or the Crystallography Open Database and relaxing it with the learned potential PET-OMat"}, "ground_state": {"method": "r²SCAN", "program": "dft", "energy_above_hull_meV_per_atom": 42, "magnetic_order": "none"}, "notes_on_the_results": {"notes": ["The plasma frequency is 3.22 eV in the ab plane and 4.99 along c, with a root mean square of 3.90. On their own k-mesh, these sums have 0.65 states per eV and atom at the Fermi level.", "The resistivity times λ is 19.9 × 10⁻¹⁶ Ω m² in the ab plane and 9.25 along c, with a harmonic mean of 14.4."]}, "run_times": {"this_property": ["r²SCAN single point with band energies (10 atoms, 224 k-points, bands at 54 k-points): 13 s on 4 vCPUs (AMD EPYC).", "r²SCAN single point with band energies, 6 runs (10 atoms, 224 k-points): from 12 s (bands at 120 k-points) to 23 s (bands at 714 k-points) on 16 vCPUs (AMD EPYC), summing to 1.7 min.", "BoltzTraP2, band interpolation and Boltzmann transport, 4 runs (10 atoms, 7 bands): from 4 s (54 irreducible k-points) to 7 s (714 irreducible k-points) on 4 vCPUs (AMD EPYC), summing to 21 s.", "Together these used 30 vCPU-minutes."]}}